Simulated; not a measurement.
{"formula": "Eu2HoTaO6", "space_group": "P2_1/c", "property": "magnetic ground state among collinear orders", "method": {"name": "r²SCAN", "program": "our DFT code", "known_error": "On compounds whose moments are Eu's in our tests, it told rightly whether a magnet has a net moment or is an antiferromagnet in 40 of 65, gave a net moment to 25 of the 51 antiferromagnets, and gave moments to all 6 that have no magnetic order. Its competing phases and elements may have used one too. Put on one zero, their energies agreed within 0.13 meV per atom in nine of ten, but about one magnetic run in fifty ended in another state."}, "notes": ["The moments are spins alone, and a site's is that within a sphere whose radius is about 0.4 of its atom's shortest bond.", "Ho is calculated as trivalent, with its 4f electrons held in the core, so their moment and levels are left out. Its PAW file is pslibrary's, regenerated with an added f projector that was set by agreement with VASP.", "r²SCAN can make the volume of a compound of divalent Eu 5% too small.", "r²SCAN puts europium's filled 4f states too high, so the real gap may be much wider than r²SCAN's."], "caution": "Some of these results are doubtful; see the notes after them.", "structure": {"cell": {"a": 5.75, "b": 5.871, "c": 9.983, "beta": 124.93}, "sites": [["Eu", "4e", 0.2621, 0.0456, 0.7497], ["Ho", "2a", 0, 0, 0], ["Ta", "2d", 0.5, 0, 0.5], ["O", "4e", 0.1738, 0.0275, 0.2649], ["O", "4e", 0.2694, 0.6962, 0.0464], ["O", "4e", 0.3582, 0.2233, 0.0509]], "relaxed_in": "r²SCAN", "starting_structure": "a calculated one from the Materials Project"}, "values": {"magnetic_order_without_the_4f_moments_of_Ho": "antiferromagnetic", "kind_of_order_is_decided_in_this_method": true, "net_moment_without_the_4f_moments_of_Ho_μB_per_formula_unit": 0.0, "site_moments_without_the_4f_moments_of_Ho_μB": {"Eu": [6.68, -6.68]}, "with_spin_orbit": {"sizes_of_spin_moments_without_the_4f_moments_of_Ho_μB": {"Eu": 6.63}}, "without_it_on_the_same_k_points": {"sizes_of_spin_moments_without_the_4f_moments_of_Ho_μB": {"Eu": 6.66}}, "list_of_orders": [{"order": "the ground state's order (spins opposed in all of the Eu–Eu pairs at 4.01 Å, all at 4.13 Å, none at 5.54 Å, none at 5.56 Å and none at 5.87 Å)", "energy_meV_per_magnetic_atom": -2.4}, {"order": "spins opposed in half of the Eu–Eu pairs at 4.01 Å, half at 4.13 Å, half at 5.54 Å, half at 5.56 Å and none at 5.87 Å", "energy_meV_per_magnetic_atom": -0.5}, {"order": "spins opposed in all of the Eu–Eu pairs at 4.01 Å, half at 4.13 Å, none at 5.54 Å, all at 5.56 Å and none at 5.87 Å", "energy_meV_per_magnetic_atom": -0.4}, {"order": "spins opposed in none of the Eu–Eu pairs at 4.01 Å, all at 4.13 Å, all at 5.54 Å, all at 5.56 Å and none at 5.87 Å", "energy_meV_per_magnetic_atom": -0.4}, {"order": "parallel spins", "energy_meV_per_magnetic_atom": 0}]}, "ground_state": {"method": "r²SCAN", "program": "our DFT code", "energy_above_hull_meV_per_atom": 0}, "notes_on_the_results": {"notes": ["By their coarse meshes of k-points, the list's energies can be several meV off.", "Learned potentials relaxed some other structures of this formula and put them higher, and DFT didn't calculate them, so one may still be lower.", "Going by its formulas, the lowest mixture of competing phases holds more trivalent Eu than the crystal does. r²SCAN binds that ion too weakly, and so puts the crystal too low against that mixture.", "Spins are opposed in all of the Eu–Eu pairs at 4.01 Å and in all at 4.13 Å. The spins form alternating (011) layers, 2.4 Å apart. The pairs that O bridges at over 140° are Eu–O–Eu at 5.54 Å (159°) and 5.56 Å (160°), all parallel.", "This is the lowest state found from 13 collinear starts. The list's distances and energies, per Eu, are from rougher runs with fewer k-points, on the structure relaxed from parallel spins. With the full k-points, and relaxed only where that promised a gain, this state lies 2.3 meV per Eu below parallel spins. Relaxing this order promised next to no gain, so its structure is the one to which the parallel start relaxed. The list leaves out further states, from −0.2 up.", "A further run in VASP shows that spin–orbit coupling may open, close or invert a gap in the ground state."]}}